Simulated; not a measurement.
{"formula": "SrRuO3", "space_group": "Pm-3m", "property": "electric field gradients and quadrupole couplings", "method": {"name": "r²SCAN", "program": "dft", "known_error": "In our tests on 74 crystals, none a known magnet or with a U, 83 quadrupole couplings lay typically 10% from the measured ones, but small ones can be far off, and in four salts with nearly degenerate d orbitals Fe's Mössbauer splittings were mostly 1.6 to 3 times too large."}, "notes": ["The gradients are for atoms at rest. Vzz is the tensor's principal value of largest size. A coupling is the size of eQVzz/h, for the isotope's tabulated quadrupole moment Q (Stone, IAEA, INDC(NDS)-0833, 2021).", "The gradients are those of the magnetic state, whose order, uneven filling of the orbitals or slight distortion can give a site a gradient or an asymmetry that the structure's symmetry forbids. Where it makes a site's atoms differ, the largest is given. An NQR line leaves out the hyperfine field of that order, which would split it.", "The remaining notes are on the crystal's structure and ground state.", "A real form can lie above another if it is made at high pressure or temperature. DFT can also misrank two forms, as r²SCAN puts rutile above anatase, and hcp Co above bcc.", "Without a U, r²SCAN can turn an insulating oxide or halide with moments into a metal.", "r²SCAN can give a metal moments that are too large, or that the real one lacks, and can choose the wrong order."], "caution": "The crystal's structure or ground state is in some doubt; see the notes after the results.", "values": {"sites": {"Sr": {"Vzz_1e21_V_per_m2": 0.0}, "Ru": {"Vzz_1e21_V_per_m2": 0.0}, "O": {"Vzz_1e21_V_per_m2": 10.4, "asymmetry": 0.0, "Vzz_axis": "along ⟨100⟩ (towards a neighbouring Ru)", "isotope": "17O", "quadrupole_coupling_size_MHz": 6.47, "highest_NQR_line_MHz": 1.94}}}, "structure": {"cell": {"a": 3.938}, "sites": [["Sr", "1a", 0, 0, 0], ["Ru", "1b", 0.5, 0.5, 0.5], ["O", "3c", 0, 0.5, 0.5]], "relaxed_in": "r²SCAN", "starting_structure": "a calculated one from the Materials Project"}, "ground_state": {"method": "r²SCAN", "program": "dft", "energy_above_hull_meV_per_atom": 26, "magnetic_order": "ferromagnetic"}, "notes_on_the_results": {"notes": ["By Löwdin's projections, O's p orbital along the axis of Vzz holds 1.48 electrons, and the two across it 1.73 each on average. These counts move charge from anions to cations, so they compare only between sites with like neighbours, and to about 0.03 electron. They can explain a change of tens of percent in a gradient, but no smaller one.", "The remaining notes are on the crystal's structure and ground state.", "The crystal lies 26 meV per atom above another structure of this formula, one from the Materials Project in space group Pnma.", "The ground state leaves out spin–orbit coupling, which is strong on Ru, and can change or remove the moments, and with them the order and any gap."]}, "run_times": {"this_property": ["r²SCAN single point with electric field gradients, 2 runs (5 atoms, spin-polarised): 25 s (3,456 k-points) and 35 s (6,912 k-points) on 4 vCPUs (Intel Xeon).", "r²SCAN single point (5 atoms, 2,048 k-points, spin-polarised): 17 s on 4 vCPUs (Intel Xeon).", "Together these used 5.1 vCPU-minutes."]}}